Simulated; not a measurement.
{"formula": "BaRu2Ge2", "space_group": "I4/mmm", "property": "plasma frequency and Fermi velocity", "method": {"name": "r²SCAN", "program": "The DFT code and BoltzTraP2 26.3.1", "known_error": "In our tests on 28 metals, its plasma frequencies missed the measured ones by 13% in the median and were mostly too high, most of all in the magnets Fe and FeSn, at 1.7 and 2.6 times the measured."}, "notes": ["BoltzTraP2 interpolated the bands from 180 irreducible k-points. The sums over the Fermi surface are at 300 K, without spin–orbit coupling. The plasma frequency is Drude's, unscreened. All electrons are taken to have one mean free path λ, which isn't calculated. Correlations that make electrons heavier are left out."], "caution": "The crystal's structure or ground state is in some doubt; see the notes after the results.", "structure": {"cell": {"a": 4.374, "c": 11.131}, "sites": [["Ba", "2a", 0, 0, 0], ["Ru", "4d", 0, 0.5, 0.25], ["Ge", "4e", 0, 0, 0.3436]], "relaxed_in": "r²SCAN", "starting_structure": "a calculated one from the Alexandria database"}, "values": {"plasma_frequency_eV": 2.85, "rms_fermi_velocity_1e5_m_per_s": 4.3, "resistivity_times_mean_free_path_1e-16_ohm_m2": 27.5, "lowest_plasma_frequency_eV": 2.52, "highest_plasma_frequency_eV": 3.0, "resistivity_times_mean_free_path_along_best_axis_1e-16_ohm_m2": 25.5, "resistivity_times_mean_free_path_along_worst_axis_1e-16_ohm_m2": 32.7}, "ground_state": {"method": "r²SCAN", "program": "dft", "energy_above_hull_meV_per_atom": 26, "magnetic_order": "none"}, "notes_on_the_results": {"notes": ["The plasma frequency is 3.00 eV in the ab plane and 2.52 along c, with a root mean square of 2.85. On their own k-mesh, these sums have 0.36 states per eV and atom at the Fermi level.", "The resistivity times λ is 25.5 × 10⁻¹⁶ Ω m² in the ab plane and 32.7 along c, with a harmonic mean of 27.5.", "The remaining notes are on the crystal's structure and ground state.", "The crystal lies 26 meV per atom above another structure of this formula, one from the Materials Project in space group Fddd."]}, "run_times": {"this_property": ["r²SCAN single point with band energies, 3 runs (5 atoms, 400 k-points): from 12 s (bands at 89 k-points) to 31 s (bands at 320 k-points) on 4 vCPUs, summing to 67 s.", "BoltzTraP2, band interpolation and Boltzmann transport, 2 runs (5 atoms, 4 bands): 3 s (180 irreducible k-points) and 5 s (89 irreducible k-points) on 4 vCPUs (AMD EPYC).", "Together these used 5.0 vCPU-minutes."]}}